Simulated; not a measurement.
{"formula": "K3Mn2F7", "space_group": "I4/mmm", "property": "altermagnetism and spin splitting", "method": {"name": "r²SCAN+U (U = 1.7 eV on Mn)", "program": "dft", "known_error": "Its classing of a given order agreed with a second analysis for all 137 antiferromagnets in our tests, so it is as sure as the calculated order and structure."}, "notes": ["The remaining notes are on the crystal's structure and ground state.", "In our tests on five chlorides and bromides, the gap in r²SCAN with a U was up to 1.5 eV too narrow. We have tested no fluoride, whose gap may be several eV too narrow.", "r²SCAN+U can choose the wrong magnetic order, or give one to a crystal that really has none."], "structure": {"cell": {"a": 4.189, "c": 21.516}, "sites": [["K", "2a", 0, 0, 0], ["K", "4e", 0, 0, 0.1849], ["Mn", "4e", 0, 0, 0.4017], ["F", "2b", 0, 0, 0.5], ["F", "4e", 0, 0, 0.3046], ["F", "8g", 0, 0.5, 0.0962]], "relaxed_in": "r²SCAN+U (U = 1.7 eV on Mn)", "starting_structure": "a calculated one from the Materials Project"}, "values": {"is_altermagnet": false, "largest_spin_moment_within_a_sphere_μB": 4.22}, "ground_state": {"method": "r²SCAN+U", "program": "dft", "energy_above_hull_meV_per_atom": 0, "magnetic_order": "antiferromagnetic"}, "notes_on_the_results": {"notes": ["In the calculated order, spins are opposed in all of the Mn–Mn pairs at 4.19 Å and in all at 4.23 Å. The real crystal's pattern can be another.", "It isn't an altermagnet, since a translation takes one spin's atoms to the other's, which makes the two spins' bands the same at every k-point. None of the orders that were searched is one."]}}